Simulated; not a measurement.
{"formula": "BaNiSb2", "space_group": "Cmcm", "property": "optical response and colour of a metal", "method": {"name": "r²SCAN+rVV10", "program": "dft", "known_error": "In our tests on 21 metals, its reflectance near 633 nm missed the measured one by 4 percentage points in the median, but by 19 to 28 in copper, TiN and AuAl₂, and in an earlier test by 38 in VN."}, "notes": ["The spectrum is that of independent particles, without local fields or spin–orbit coupling. The free electrons' damping isn't calculated, but taken as 0.1 eV. The transitions between bands are smeared by 0.1 eV, and their lifetimes, which would smooth peaks and dips, are left out.", "A reflectance is a flat surface's at normal incidence, and the colour is that of its mirror reflection in daylight. They and ε are means over polarisations. The film is free-standing and has that mean ε, and the sunlight is AM1.5G. The sphere is far smaller than the wavelength, and a value for a range is a mean over photon energy. The dip is the lowest clear local minimum from 390 to 750 nm, and its place is only rough.", "The lowest plasmon is taken as the first energy at which ε₁ rises through zero with an ε₂ under 2, or under 5 if that zero is sharp. The strongest peak of energy loss can lie far higher. Over 8 eV ε₁ often grazes zero, so the plasmon can be many eV wide, and another zero could have counted. Its energy hasn't been tested against measurement."], "values": {"unscreened_plasma_energy_of_free_electrons_eV": 3.09, "least_unscreened_plasma_energy_over_polarisations_eV": 2.1, "polarisation_of_plasmon_and_onset": "along c", "lowest_plasmon_eV": 12.77, "interband_onset_eV": null, "reflectance_percent": {"450 nm": 42, "550 nm": 44, "633 nm": 48, "650 nm": 50}, "permittivity_at_633_nm": {"ε1": -2.2, "ε2": 13}, "dip_in_reflectance": {"wavelength_nm": 400, "reflectance_percent": 39}, "interband_ε2": {"0.5 eV": 48, "0.75 eV": 34, "1 eV": 25, "1.25 eV": 23, "1.5 eV": 19, "2 eV": 12, "3 eV": 9.5, "5 eV": 7.5}, "plasmonic_quality_−ε1/ε2_at_633_nm": 0.17, "colour_CIELAB": {"L*": 73, "a*": 1, "b*": 3, "C*": 3}, "sunlight_absorbed_by_an_opaque_piece_percent": 47, "daylight_through_a_10_nm_film_percent": 36, "width_of_hyperbolic_range_eV": 0.0, "absorption_of_a_small_sphere_in_water_um2_per_um3": {"400 to 700 nm": 20, "700 to 1350 nm": 7.6}, "mean_interband_ε2_from_800_to_2500_nm": 29}, "structure": {"cell": {"a": 4.838, "b": 17.941, "c": 4.779}, "sites": [["Ba", "4c", 0, 0.1056, 0.25], ["Ni", "4c", 0, 0.3085, 0.25], ["Sb", "4c", 0, 0.4503, 0.25], ["Sb", "4c", 0, 0.7497, 0.25]], "relaxed_in": "r²SCAN+rVV10", "starting_structure": "a calculated one from the Alexandria database"}, "ground_state": {"method": "r²SCAN+rVV10", "program": "dft", "energy_above_hull_meV_per_atom": 7, "magnetic_order": "none"}, "notes_on_the_results": {"notes": ["The free electrons' plasma energy is 3.09 eV (3.4 along a, 2.1 along b and 3.6 along c). The plasmon is given for light polarised along c, where the crystal conducts best. That polarisation's ε₁ first rises through zero at 2.84 eV, but with an ε₂ of 8.4 that is too damped to count as a plasmon. The lowest zero that is sharp, or has little loss, is the plasmon at 12.77 eV.", "For light polarised along c, the ε₂ of the transitions between bands is already over 1 at 0.3 eV, the lowest energy that is looked at, so no onset is given. A clear window, in which it stays under 1 just above the plasmon, is looked for only where the plasmon lies under 5 eV.", "At 633 nm, by axis, ε is 1.9 + 7.5i along a, −3.1 + 18i along b and −5.4 + 14i along c. Depending on the polarisation, it reflects 33% along a, 55% along b and 57% along c, a contrast of 24 points.", "The absorption of a small sphere of it in water has no strong, clear peak between 0.5 and 5 eV, but rises to 61 μm² per μm³ by 5 eV. The sphere's plasmon needs ε₁ near −3.5 and a small ε₂.", "From 1.74 eV to 3.40 eV, ε₁ is negative for one polarisation and positive for another, and that is the widest of several such stretches. But to count as hyperbolic it has to be larger in size than ε₂ in both, and no such range is 0.05 eV wide. Within that stretch it comes nearest at 2.01 eV, where ε is 2.4 + 7.3i along a, −2.9 + 16i along b and −4.5 + 14i along c."]}, "run_times": {"this_property": ["r²SCAN+rVV10 single point with independent-particle optics (8 atoms, 270 k-points, 78 empty bands, k·p interpolation between the k-points): 33 min on 4 vCPUs (AMD EPYC)."]}}